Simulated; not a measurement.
{"formula": "MgZn2In", "space_group": "P4/mmm", "property": "Bader charges", "method": {"name": "r²SCAN, with Bader's analysis of the density", "program": "our DFT code", "known_error": "In our tests on over 100 crystals, our DFT code's and VASP's mean charges of an element differed by 0.01 e in the median, and by about 0.3 e at most, in perchlorates, where our DFT code's match a calculation with all the electrons."}, "notes": ["A Bader charge is not an oxidation state: in a salt it's usually smaller, and in an alloy it also counts how the atoms share the space.", "Our own script averages the atoms' charges, and gives any maximum of the density on a bond between two like atoms of a non-metal or metalloid to those atoms.", "Electrons between the atoms, as in an electride, count as an atom's unless the density has a maximum there."], "values": {"mean_charges_e": {"Mg": 1.56, "Zn": -0.5, "In": -0.55}, "mean_basin_volumes_Å3": {"Mg": 6.4, "Zn": 20.6, "In": 25.7}}, "structure": {"cell": {"a": 4.229, "c": 4.104}, "sites": [["Mg", "1a", 0, 0, 0], ["Zn", "2e", 0, 0.5, 0.5], ["In", "1c", 0.5, 0.5, 0]], "relaxed_in": "r²SCAN", "starting_structure": "a calculated one from the Alexandria database"}, "ground_state": {"method": "r²SCAN", "program": "our DFT code", "energy_above_hull_meV_per_atom": 115, "magnetic_order": "none"}, "notes_on_the_results": {"notes": ["The remaining notes are on the crystal's structure and ground state.", "The crystal's relaxation began in space group Pmmm with 4 atoms in the primitive cell, and ended within 0.03 Å of the higher symmetry of space group P4/mmm."]}, "run_times": {"this_property": ["Our DFT code, r²SCAN single point with Bader charges (4 atoms, 2,816 k-points): 25 s on 4 vCPUs (Intel Xeon)."]}}